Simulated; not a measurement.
{"formula": "Sc2Pd4Sn3", "space_group": "P-3m1", "property": "orbital make-up of the electronic states", "method": {"name": "r²SCAN, with Löwdin's projections of the states", "program": "our DFT code", "known_error": "In our tests on 61 crystals, our DFT code and VASP agreed within 0.05 eV on a centre and 1 point on a share nine times in ten, but another choice of orbitals often changes a share by 10 to 60% of itself, and typically moves a centre by 0.1 eV, or by 0.3 for an early metal's d and 0.7 for a metal's p."}, "notes": ["Our DFT code projects the states on free atoms' orbitals, made orthogonal by Löwdin's method, and our own script averages over energy, so counts and shares are approximate.", "A shell's centre is the mean energy of the middle 80% of its filled states, over all its element's atoms, and its marks are the means around their 10% and 90% points. Its count includes its share of the bonds, so a formally empty shell has one too.", "Energies are from the Fermi level, and states are counted down to −12 eV, or −17 for Sc 3d, Sn 5s and Sn 5p. A shell may have gaps between its marks, so its centre is a mean and needn't be a level. Weight in a distant band can pull a mark far out, and the centre too.", "Densities of states are of both spins, and are converged to about 5%, except beside narrow peaks and in dips. Those at the Fermi level are averaged over about 0.1 eV, so beside a steep edge they take in its tail.", "The rest of the states lies in shells that aren't named, such as most elements' outer s, or in no orbital, as between the atoms. Most metals' empty p shells aren't projected on, so their neighbours' counts and shares take in part of that weight.", "The d shell of Sc is wide enough to take in part of the neighbours' states, so its weight in the filled states and at the Fermi level can be too high.", "These states are calculated without spin–orbit coupling, which would split Sn 5p."], "values": {"filled_shells": {"Sc 3d": {"electrons_per_atom": 1.8, "centre_eV": -2.51, "lower_mark_eV": -5.9, "upper_mark_eV": -0.3}, "Pd 4d": {"electrons_per_atom": 9.4, "centre_eV": -3.44, "lower_mark_eV": -4.8, "upper_mark_eV": -2.0}, "Sn 5s": {"electrons_per_atom": 1.4, "centre_eV": -7.8, "lower_mark_eV": -10.1, "upper_mark_eV": -1.8}, "Sn 5p": {"electrons_per_atom": 2.9, "centre_eV": -3.58, "lower_mark_eV": -6.5, "upper_mark_eV": -0.7}}, "states_at_the_fermi_level_per_eV_per_atom": 0.44, "mean_states_per_eV_per_atom_in_ranges_from_the_fermi_level": {"−1.5 to 0 eV": 0.51, "−0.3 to 0 eV": 0.41, "0 to 0.3 eV": 0.38, "0 to 1.5 eV": 0.45}, "shares_at_the_fermi_level_percent": {"Sc 3d": 37, "Sn 5p": 27, "Pd 4d": 21, "Sn 5s": 4, "the rest": 11}, "states_at_the_fermi_level_per_eV_per_atom_of_its_element": {"Sc 3d": 0.72, "Pd 4d": 0.21, "Sn 5s": 0.055, "Sn 5p": 0.36}}, "structure": {"cell": {"a": 4.74, "c": 8.525}, "sites": [["Sc", "2d", "1/3", "2/3", 0.2173], ["Pd", "2c", 0, 0, 0.3277], ["Pd", "2d", "1/3", "2/3", 0.8952], ["Sn", "1a", 0, 0, 0], ["Sn", "2d", "1/3", "2/3", 0.5795]], "relaxed_in": "r²SCAN", "starting_structure": "a calculated one from the Alexandria database"}, "ground_state": {"method": "r²SCAN", "program": "our DFT code", "energy_above_hull_meV_per_atom": 113, "magnetic_order": "none"}, "notes_on_the_results": {"notes": ["Within 1.5 eV of the Fermi level the density of states, per eV and atom and averaged over about 0.1 eV, is highest (0.78) at +0.65 eV. It stays above half of that from +0.28 to +1.18 eV. Within 1.5 eV of the Fermi level it is lowest (0.17) at +1.40 eV."]}, "run_times": {"this_property": ["Our DFT code, r²SCAN single point with density of states (9 atoms, 324 k-points, 2,048-point k-mesh for the density of states): 15 s on 16 vCPUs (AMD EPYC)."]}}